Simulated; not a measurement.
{"material": "Nb(110) on WO₃(001) (monoclinic tungsten trioxide structure)", "family": "metal films on ceramics with which they would react", "design": {"metal": "Nb(110)", "substrate": "WO3(001)"}, "interface": "Nb(110) on WO₃(001) (monoclinic tungsten trioxide structure)", "metal_structure": "bcc", "model": "A clean film on a clean face, at 0 K. It is strained to a common cell with at least six of its atoms to a layer, and never to a smaller one or a multiple of that, even where the two lattices match, so it usually meets the face at many different sites. The work of adhesion is the work to part them, or twice the metal's surface energy if that is less. The contact angle follows from it by the Young–Dupré equation.", "method": "r²SCAN+rVV10 with PAW at 450 eV, in the DFT code. The learned potential PET-MAD searched for the face's reconstruction and the film's placing, and DFT relaxed the lowest that it found, with the ceramic's lower half held and the film's outer layers rigid. There is no dipole correction. Each material's crystal and surface energy, and an insulator's band edges, were calculated once beforehand, and aren't among this design's timed runs.", "check_against_measurements": {"summary": "This method failed its check. On 45 pairs that would react, changes in the work of adhesion were 1.3 J/m² from those of liquid drops, mostly read at second hand, where 0.45 was allowed and predicting none gives 0.94. Under half of the large changes had the right sign. The drops' works were divided by 0.78, for temperature. A real drop lies on the products of its reaction, while this film lies on the unreacted crystal. The angle was not scored, and the height and any barrier are unchecked.", "properties": {}}, "warnings": ["A barrier below about 1 eV may be no barrier at all, since r²SCAN's Fermi level stops near its own conduction edge, which lies up to 0.8 eV below HSE06's.", "There is no Hubbard U, and no spin unless the metal is a magnet, so electrons that pass to the oxide's cations are poorly described."], "work_of_adhesion_J_per_m2": 2.7, "work_to_part_J_per_m2": 2.7, "work_to_part_before_sides_relax_J_per_m2": 5.04, "work_to_part_by_PET_MAD_J_per_m2": 2.36, "given_back_as_sides_relax_J_per_m2": {"film": 0.22, "ceramic": 2.12}, "contact_angle_degrees": 85, "metal_surface_energy_J_per_m2": 2.48, "ceramic_surface_energy_mean_of_both_faces_J_per_m2": 0.64, "first_layer_above_highest_ceramic_atom_angstrom": 0.97, "first_layer_to_nearest_ceramic_atom": {"Nb–O": {"least_angstrom": 1.99, "mean_angstrom": 2.09, "film_atoms": 14, "film_atoms_near_the_least": 14, "near_means_within_angstrom": 0.35}, "Nb–W": {"least_angstrom": 2.81, "mean_angstrom": 3.11, "film_atoms": 14, "film_atoms_near_the_least": 10, "near_means_within_angstrom": 0.35}}, "in_the_top_angstrom_of_a_cell_of_the_bare_face": "2 O", "area_angstrom2": 108.2, "film_principal_strains": [0.0435, -0.0358], "angle_as_laid_between_film_shortest_in_plane_bond_and_face_shortest_repeat_degrees": 22.2, "k_mesh": [4, 2, 1], "electron_barrier_with_HSE06_edges_eV": 0.17, "ceramic_HSE06_gap_on_its_mesh_eV": 3.1, "barrier_range_over_the_middle_atoms_eV": 1.1, "barrier_definition": "The bulk's HSE06 conduction edge, lined up on the electrostatic potential at the slab's middle atoms, less the slab's r²SCAN+rVV10 Fermi level. The range is the span of those atoms' line-ups. That span is between single sites of a thin, relaxed slab, and isn't the mean's error. In 173 test designs the innermost atoms alone moved the mean by at most about 0.25 eV.", "bulk_HSE06_and_r2SCAN_edges_seconds_on_16_CPUs": 1172, "crystals": ["WO₃ is indexed in P21/c, with a = 7.277 Å, b = 7.432 Å, c = 10.402 Å, β = 132.9°, as DFT relaxed it. It started from the Crystallography Open Database's entry 2106382, which PET-MAD relaxed first."], "structure_relaxed_by_PET_MAD": {"cell_angstrom": [[7.277, 0.0, 0.0], [0.0, 14.865, 0.0], [0.0, 0.0, 34.515]], "elements": ["O", "O", "O", "O", "O", "O", "O", "O", "O", "O", "W", "W", "W", "W", "O", "O", "O", "O", "W", "W", "W", "W", "O", "O", "O", "O", "O", "O", "O", "O", "O", "O", "O", "O", "O", "O", "O", "O", "O", "O", "O", "O", "W", "W", "W", "W", "O", "O", "O", "O", "W", "W", "W", "W", "O", "O", "O", "O", "O", "O", "O", "O", "O", "O", "O", "O", "O", "O", "O", "O", "O", "O", "O", "O", "W", "W", "W", "W", "O", "O", "O", "O", "W", "W", "W", "W", "O", "O", "O", "O", "O", "O", "O", "O", "O", "O", "O", "O", "O", "O", "O", "O", "O", "O", "O", "O", "W", "W", "W", "W", "O", "O", "O", "O", "W", "W", "W", "W", "O", "O", "O", "O", "O", "O", "O", "O", "O", "O", "Nb", "Nb", "Nb", "Nb", "Nb", "Nb", "Nb", "Nb", "Nb", "Nb", "Nb", "Nb", "Nb", "Nb", "Nb", "Nb", "Nb", "Nb", "Nb", "Nb", "Nb", "Nb", "Nb", "Nb", "Nb", "Nb", "Nb", "Nb", "Nb", "Nb", "Nb", "Nb", "Nb", "Nb", "Nb", "Nb", "Nb", "Nb", "Nb", "Nb", "Nb", "Nb", "Nb", "Nb", "Nb", "Nb", "Nb", "Nb", "Nb", "Nb", "Nb", "Nb", "Nb", "Nb", "Nb", "Nb"], "positions_angstrom": [[2.496, 3.862, 5.516], [2.496, 11.294, 5.516], [5.544, 0.292, 5.5], [5.544, 7.724, 5.5], [6.014, 5.604, 7.262], [6.014, 13.036, 7.262], [0.443, 0.199, 7.166], [0.443, 7.631, 7.166], [0.349, 3.53, 7.195], [0.349, 10.962, 7.195], [5.916, 3.893, 7.898], [5.916, 11.325, 7.898], [2.147, 7.356, 7.901], [2.147, 14.789, 7.901], [2.436, 1.771, 7.266], [2.436, 9.203, 7.266], [1.993, 5.554, 7.687], [1.993, 12.986, 7.687], [2.249, 3.606, 7.164], [2.249, 11.038, 7.164], [5.81, 0.164, 7.158], [5.81, 7.596, 7.158], [4.001, 7.247, 7.718], [4.001, 14.679, 7.718], [4.058, 3.915, 7.767], [4.058, 11.347, 7.767], [5.695, 1.956, 7.661], [5.695, 9.389, 7.661], [6.216, 4.09, 9.584], [6.216, 11.522, 9.584], [1.895, 0.189, 9.588], [1.895, 7.621, 9.588], [6.154, 7.292, 9.467], [6.154, 14.724, 9.467], [1.942, 3.378, 9.484], [1.942, 10.81, 9.484], [2.492, 5.518, 11.187], [2.492, 12.951, 11.187], [4.108, 3.466, 11.165], [4.108, 10.898, 11.165], [4.07, 0.284, 11.188], [4.07, 7.716, 11.188], [2.287, 7.246, 11.736], [2.287, 14.679, 11.736], [5.888, 3.876, 11.767], [5.888, 11.308, 11.767], [6.212, 1.935, 11.24], [6.212, 9.367, 11.24], [5.605, 5.664, 11.728], [5.605, 13.096, 11.728], [5.929, 0.155, 11.164], [5.929, 7.587, 11.164], [2.243, 3.537, 11.184], [2.243, 10.969, 11.184], [0.48, 4.001, 11.773], [0.48, 11.433, 11.773], [0.415, 7.172, 11.783], [0.415, 14.605, 11.783], [2.046, 1.812, 11.741], [2.046, 9.245, 11.741], [2.609, 7.055, 13.41], [2.609, 14.488, 13.41], [5.633, 3.508, 13.427], [5.633, 10.941, 13.427], [2.61, 3.924, 13.506], [2.61, 11.356, 13.506], [5.634, 0.377, 13.523], [5.634, 7.81, 13.523], [6.147, 5.575, 15.018], [6.163, 12.992, 15.176], [0.557, 0.191, 15.035], [0.578, 7.631, 15.098], [0.494, 3.413, 15.066], [0.487, 10.859, 15.137], [5.975, 3.828, 15.415], [6.001, 11.269, 15.724], [2.343, 7.28, 15.703], [2.338, 14.717, 15.473], [2.631, 1.774, 15.166], [2.622, 9.172, 15.229], [2.061, 5.482, 15.665], [2.085, 12.924, 15.647], [2.351, 3.582, 15.165], [2.345, 10.986, 15.164], [5.96, 0.124, 15.183], [5.989, 7.577, 15.171], [4.19, 7.14, 15.757], [4.188, 14.578, 15.744], [4.14, 3.895, 15.76], [4.148, 11.311, 15.8], [5.818, 1.863, 15.746], [5.826, 9.286, 15.806], [6.368, 4.081, 17.255], [6.371, 11.462, 17.473], [2.054, 0.29, 17.293], [2.035, 7.491, 17.479], [6.525, 6.903, 17.22], [6.513, 14.499, 17.29], [1.855, 3.388, 17.449], [1.956, 10.712, 17.347], [2.642, 5.458, 19.529], [2.347, 13.014, 18.718], [4.201, 3.57, 18.636], [4.233, 11.093, 19.032], [4.251, 0.081, 18.854], [4.286, 7.521, 18.645], [2.496, 7.419, 19.458], [2.401, 14.839, 19.091], [6.014, 3.707, 19.011], [6.093, 11.039, 19.478], [6.259, 1.854, 18.849], [6.413, 9.177, 18.835], [5.758, 5.563, 19.744], [6.039, 13.028, 19.636], [6.103, -0.013, 18.943], [6.088, 7.377, 18.822], [2.404, 3.637, 19.099], [2.405, 11.153, 18.972], [0.548, 3.769, 19.909], [0.816, 11.37, 20.143], [0.534, 7.123, 19.75], [0.532, 14.828, 19.99], [2.517, 1.866, 20.03], [2.338, 9.352, 19.736], [3.754, 7.614, 20.965], [2.776, 14.134, 20.944], [5.248, 3.18, 20.844], [5.426, 9.849, 20.95], [13.421, 1.78, 22.061], [10.727, 2.782, 21.938], [8.152, 3.877, 21.934], [12.922, 4.977, 21.87], [10.25, 5.879, 21.837], [7.754, 7.073, 21.794], [12.568, 8.181, 22.156], [9.75, 9.081, 21.876], [7.255, 10.349, 21.946], [11.817, 11.28, 22.13], [9.327, 12.431, 21.941], [6.722, 13.478, 21.637], [11.625, 14.501, 22.224], [8.796, 0.732, 21.882], [6.49, 0.151, 24.335], [11.112, 1.246, 24.311], [8.498, 2.27, 24.336], [13.192, 3.335, 24.324], [10.555, 4.397, 24.305], [7.976, 5.47, 24.306], [12.655, 6.489, 24.359], [10.036, 7.54, 24.336], [7.5, 8.652, 24.328], [12.119, 9.703, 24.368], [9.509, 10.774, 24.312], [6.96, 11.864, 24.259], [11.626, 12.907, 24.392], [9.035, 13.951, 24.301], [13.438, 1.742, 26.684], [10.84, 2.804, 26.684], [8.241, 3.866, 26.684], [12.919, 4.928, 26.684], [10.32, 5.989, 26.684], [7.721, 7.051, 26.684], [12.399, 8.113, 26.684], [9.8, 9.175, 26.684], [7.201, 10.236, 26.684], [11.879, 11.298, 26.684], [9.28, 12.36, 26.684], [6.681, 13.422, 26.684], [11.359, 14.483, 26.684], [8.76, 0.68, 26.684], [6.422, 0.15, 29.015], [11.1, 1.211, 29.015], [8.501, 2.273, 29.015], [13.178, 3.335, 29.015], [10.58, 4.397, 29.015], [7.981, 5.458, 29.015], [12.659, 6.52, 29.015], [10.06, 7.582, 29.015], [7.461, 8.644, 29.015], [12.139, 9.706, 29.015], [9.54, 10.767, 29.015], [6.941, 11.829, 29.015], [11.619, 12.891, 29.015], [9.02, 13.952, 29.015]]}, "structure_relaxed_by_DFT": {"cell_angstrom": [[7.277, 0.0, 0.0], [0.0, 14.865, 0.0], [0.0, 0.0, 34.515]], "elements": ["O", "O", "O", "O", "O", "O", "O", "O", "O", "O", "W", "W", "W", "W", "O", "O", "O", "O", "W", "W", "W", "W", "O", "O", "O", "O", "O", "O", "O", "O", "O", "O", "O", "O", "O", "O", "O", "O", "O", "O", "O", "O", "W", "W", "W", "W", "O", "O", "O", "O", "W", "W", "W", "W", "O", "O", "O", "O", "O", "O", "O", "O", "O", "O", "O", "O", "O", "O", "O", "O", "O", "O", "O", "O", "W", "W", "W", "W", "O", "O", "O", "O", "W", "W", "W", "W", "O", "O", "O", "O", "O", "O", "O", "O", "O", "O", "O", "O", "O", "O", "O", "O", "O", "O", "O", "O", "W", "W", "W", "W", "O", "O", "O", "O", "W", "W", "W", "W", "O", "O", "O", "O", "O", "O", "O", "O", "O", "O", "Nb", "Nb", "Nb", "Nb", "Nb", "Nb", "Nb", "Nb", "Nb", "Nb", "Nb", "Nb", "Nb", "Nb", "Nb", "Nb", "Nb", "Nb", "Nb", "Nb", "Nb", "Nb", "Nb", "Nb", "Nb", "Nb", "Nb", "Nb", "Nb", "Nb", "Nb", "Nb", "Nb", "Nb", "Nb", "Nb", "Nb", "Nb", "Nb", "Nb", "Nb", "Nb", "Nb", "Nb", "Nb", "Nb", "Nb", "Nb", "Nb", "Nb", "Nb", "Nb", "Nb", "Nb", "Nb", "Nb"], "positions_angstrom": [[2.496, 3.862, 5.516], [2.496, 11.294, 5.516], [5.544, 0.292, 5.5], [5.544, 7.724, 5.5], [6.014, 5.604, 7.262], [6.014, 13.036, 7.262], [0.443, 0.199, 7.166], [0.443, 7.631, 7.166], [0.349, 3.53, 7.195], [0.349, 10.962, 7.195], [5.916, 3.893, 7.898], [5.916, 11.325, 7.898], [2.147, 7.356, 7.901], [2.147, 14.789, 7.901], [2.436, 1.771, 7.266], [2.436, 9.203, 7.266], [1.993, 5.554, 7.687], [1.993, 12.986, 7.687], [2.249, 3.606, 7.164], [2.249, 11.038, 7.164], [5.81, 0.164, 7.158], [5.81, 7.596, 7.158], [4.001, 7.247, 7.718], [4.001, 14.679, 7.718], [4.058, 3.915, 7.767], [4.058, 11.347, 7.767], [5.695, 1.956, 7.661], [5.695, 9.389, 7.661], [6.216, 4.09, 9.584], [6.216, 11.522, 9.584], [1.895, 0.189, 9.588], [1.895, 7.621, 9.588], [6.154, 7.292, 9.467], [6.154, 14.724, 9.467], [1.942, 3.378, 9.484], [1.942, 10.81, 9.484], [2.492, 5.518, 11.187], [2.492, 12.951, 11.187], [4.108, 3.466, 11.165], [4.108, 10.898, 11.165], [4.07, 0.284, 11.188], [4.07, 7.716, 11.188], [2.287, 7.246, 11.736], [2.287, 14.679, 11.736], [5.888, 3.876, 11.767], [5.888, 11.308, 11.767], [6.212, 1.935, 11.24], [6.212, 9.367, 11.24], [5.605, 5.664, 11.728], [5.605, 13.096, 11.728], [5.929, 0.155, 11.164], [5.929, 7.587, 11.164], [2.243, 3.537, 11.184], [2.243, 10.969, 11.184], [0.48, 4.001, 11.773], [0.48, 11.433, 11.773], [0.415, 7.172, 11.783], [0.415, 14.605, 11.783], [2.046, 1.812, 11.741], [2.046, 9.245, 11.741], [2.609, 7.055, 13.41], [2.609, 14.488, 13.41], [5.633, 3.508, 13.427], [5.633, 10.941, 13.427], [2.61, 3.924, 13.506], [2.61, 11.356, 13.506], [5.634, 0.377, 13.523], [5.634, 7.81, 13.523], [6.176, 5.569, 15.103], [6.173, 13.021, 15.193], [0.55, 0.238, 15.009], [0.575, 7.663, 15.066], [0.505, 3.423, 15.089], [0.496, 10.886, 15.114], [6.034, 3.818, 15.655], [6.034, 11.251, 15.732], [2.321, 7.319, 15.691], [2.318, 14.762, 15.466], [2.657, 1.78, 15.153], [2.636, 9.196, 15.213], [2.064, 5.503, 15.659], [2.062, 12.961, 15.645], [2.376, 3.621, 15.171], [2.377, 11.019, 15.175], [5.944, 0.111, 15.184], [5.975, 7.543, 15.175], [4.179, 7.164, 15.762], [4.162, 14.587, 15.762], [4.166, 3.934, 15.782], [4.159, 11.354, 15.804], [5.802, 1.878, 15.762], [5.828, 9.31, 15.795], [6.48, 4.024, 17.396], [6.423, 11.514, 17.466], [1.947, 0.347, 17.283], [1.982, 7.549, 17.445], [6.527, 6.963, 17.198], [6.495, 14.627, 17.306], [1.922, 3.369, 17.36], [1.944, 10.724, 17.294], [2.782, 5.505, 19.249], [2.371, 13.012, 18.642], [4.312, 3.449, 18.548], [4.242, 11.058, 18.923], [4.198, 0.144, 18.809], [4.275, 7.694, 18.604], [2.507, 7.452, 19.392], [2.339, 14.861, 19.046], [6.072, 3.73, 19.338], [6.108, 11.04, 19.439], [6.32, 1.798, 19.372], [6.459, 9.237, 18.805], [5.682, 5.641, 19.625], [5.915, 13.044, 19.64], [6.021, -0.038, 18.972], [6.078, 7.416, 18.804], [2.549, 3.675, 18.961], [2.419, 11.173, 18.913], [0.707, 3.975, 19.674], [0.81, 11.427, 20.108], [0.547, 7.148, 19.695], [0.527, 14.65, 19.948], [2.399, 1.878, 19.895], [2.266, 9.375, 19.66], [3.756, 7.632, 20.907], [2.749, 14.126, 20.854], [4.865, 3.319, 20.839], [5.396, 9.883, 20.889], [13.378, 1.842, 21.745], [10.595, 2.838, 21.99], [8.058, 3.953, 21.725], [12.889, 5.042, 21.824], [10.218, 5.994, 21.864], [7.778, 7.136, 21.747], [12.525, 8.218, 22.106], [9.762, 9.191, 21.815], [7.223, 10.369, 21.926], [11.873, 11.346, 22.086], [9.327, 12.435, 21.926], [6.733, 13.558, 21.635], [11.558, 14.578, 22.108], [8.77, 0.742, 21.816], [6.467, 0.248, 24.19], [11.086, 1.318, 24.245], [8.444, 2.339, 24.219], [13.148, 3.409, 24.234], [10.513, 4.475, 24.239], [7.936, 5.526, 24.237], [12.662, 6.543, 24.277], [10.034, 7.635, 24.252], [7.479, 8.717, 24.252], [12.128, 9.779, 24.298], [9.532, 10.846, 24.232], [6.966, 11.936, 24.214], [11.637, 12.989, 24.294], [9.035, 14.036, 24.246], [13.425, 1.824, 26.555], [10.826, 2.886, 26.555], [8.227, 3.948, 26.555], [12.905, 5.009, 26.555], [10.306, 6.071, 26.555], [7.707, 7.133, 26.555], [12.385, 8.194, 26.555], [9.786, 9.256, 26.555], [7.188, 10.318, 26.555], [11.866, 11.38, 26.555], [9.267, 12.442, 26.555], [6.668, 13.503, 26.555], [11.346, 14.565, 26.555], [8.747, 0.762, 26.555], [6.408, 0.231, 28.885], [11.086, 1.293, 28.885], [8.487, 2.355, 28.885], [13.165, 3.417, 28.885], [10.566, 4.478, 28.885], [7.967, 5.54, 28.885], [12.645, 6.602, 28.885], [10.046, 7.664, 28.885], [7.448, 8.725, 28.885], [12.125, 9.787, 28.885], [9.527, 10.849, 28.885], [6.928, 11.911, 28.885], [11.606, 12.972, 28.885], [9.007, 14.034, 28.885]]}, "notes_on_the_results": {"warnings": ["The ceramic itself would cleave for less than the work of adhesion, at 1.28 J/m².", "By PET-MAD's energies of known phases, these two would react, by 0.61 eV an atom. This is their contact before any new phase has grown."]}, "run_times": ["search of a film's placings with PET-MAD (184 atoms): 356 s on 16 vCPUs (AMD EPYC).", "r²SCAN+rVV10 relaxation of a slab, 6 runs (56 to 184 atoms): 74 to 4,891 s each on 16 vCPUs (AMD EPYC, Intel Xeon).", "r²SCAN+rVV10 levels of a slab (184 atoms): 221 s on 16 vCPUs (Intel Xeon)."]}